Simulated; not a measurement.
{"series": "Permittivity and gap: a (110) superlattice of rock-salt MgO and ZnO, stress-free", "what_changes": "the number of planes of each", "about": "These values are gathered from the members' own records, and the series may have further members that aren't given here. A pair of members is compared in the methods that have both. The methods disagree on it if two put it in opposite orders, each by more than any stated margin, and it's otherwise too close to tell if one is within that margin. Signs are counted likewise. A percentage is null where the mean size is within the margin. Agreement between methods doesn't show that they're right.", "quantities": [{"quantity": "1000 over the mean static permittivity", "methods_and_checks": [{"for": ["MgO alone"], "about": "DFT in VASP at 0 K, in small ordered cells, from structures that the learned potential PET-MAD proposed. Each functional has its own relaxations. Of the checks against measurements that bear on such cells, r²SCAN+rVV10 passed 2 and missed none, as the members' records say. Measured films of about Mg₁₃Be₃O₁₆ have a permittivity of 18 (Lee and others), nearly twice MgO's, which this method misses: r²SCAN+rVV10 gives about 9.6, against MgO's 9.5."}, {"for": ["3 and 1", "2 and 1", "1 and 1", "2 and 2"], "about": "DFT in VASP at 0 K, in small ordered cells, from structures that the learned potential PET-MAD proposed. Each functional has its own relaxations. Of the checks against measurements that bear on such cells, r²SCAN+rVV10 passed 2 and missed none, as the members' records say. None was of a superlattice. Measured films of about Mg₁₃Be₃O₁₆ have a permittivity of 18 (Lee and others), nearly twice MgO's, which this method misses: r²SCAN+rVV10 gives about 9.6, against MgO's 9.5."}], "members": [{"member": "MgO alone", "r²SCAN+rVV10": 105.7, "PBEsol": 99.1, "LDA": 106.3}, {"member": "3 and 1", "r²SCAN+rVV10": 84.6, "PBEsol": 77.6, "LDA": 83.5}, {"member": "2 and 1", "r²SCAN+rVV10": 78.7, "PBEsol": 71.9, "LDA": 77.6}, {"member": "1 and 1", "r²SCAN+rVV10": 67.8, "PBEsol": 61.0, "LDA": 65.8}, {"member": "2 and 2", "r²SCAN+rVV10": 68.0, "PBEsol": 61.3, "LDA": 66.2}], "agreement": {"margin": 0.8, "all methods": {"on_each_member's_sign": {"agree": 5, "disagree": 0}, "on_each_pair's_order": {"agree": 9, "disagree": 0, "too_close_to_tell": 1}}, "PBEsol against r²SCAN+rVV10": {"on_each_member's_sign": {"agree": 5, "disagree": 0}, "on_each_pair's_order": {"agree": 9, "disagree": 0, "too_close_to_tell": 1}, "mean_difference": -6.78, "mean_absolute_difference_as_percent_of_the_mean_size": 8.4, "mean_absolute_difference_in_changes_between_members_as_percent_of_their_mean_size": 1.0}, "LDA against r²SCAN+rVV10": {"on_each_member's_sign": {"agree": 5, "disagree": 0}, "on_each_pair's_order": {"agree": 9, "disagree": 0, "too_close_to_tell": 1}, "mean_difference": -1.08, "mean_absolute_difference_as_percent_of_the_mean_size": 1.6, "mean_absolute_difference_in_changes_between_members_as_percent_of_their_mean_size": 6.4}}}, {"quantity": "the gap, in eV", "methods_and_checks": [{"for": ["MgO alone"], "about": "DFT in VASP at 0 K, in small ordered cells, from structures that the learned potential PET-MAD proposed. Each functional has its own relaxations, but for the hybrids and any G₀W₀, which are on the r²SCAN+rVV10 structures. Of the checks against measurements that bear on such cells, HSE06 passed 1 and missed none, as the members' records say."}, {"for": ["3 and 1", "2 and 1", "1 and 1", "2 and 2"], "about": "DFT in VASP at 0 K, in small ordered cells, from structures that the learned potential PET-MAD proposed. Each functional has its own relaxations, but for the hybrids and any G₀W₀, which are on the r²SCAN+rVV10 structures. Of the checks against measurements that bear on such cells, HSE06 passed 1 and missed none, as the members' records say. None was of a superlattice."}], "members": [{"member": "MgO alone", "r²SCAN+rVV10": 5.75, "PBEsol": 4.65, "LDA": 5.04, "HSE06": 6.66, "dielectric-dependent hybrid": 8.11, "G₀W₀": 7.8}, {"member": "3 and 1", "r²SCAN+rVV10": 3.8, "PBEsol": 2.94, "LDA": 3.22, "HSE06": 4.97, "dielectric-dependent hybrid": 6.0}, {"member": "2 and 1", "r²SCAN+rVV10": 3.66, "PBEsol": 2.83, "LDA": 3.11, "HSE06": 4.83, "dielectric-dependent hybrid": 5.74}, {"member": "1 and 1", "r²SCAN+rVV10": 2.34, "PBEsol": 1.56, "LDA": 1.8, "HSE06": 3.55, "dielectric-dependent hybrid": 4.14, "G₀W₀": 3.8}, {"member": "2 and 2", "r²SCAN+rVV10": 3.2, "PBEsol": 2.42, "LDA": 2.7, "HSE06": 4.38, "dielectric-dependent hybrid": 5.07}], "agreement": {"margin": 0.02, "all methods": {"on_each_member's_sign": {"agree": 5, "disagree": 0}, "on_each_pair's_order": {"agree": 10, "disagree": 0}}, "PBEsol against r²SCAN+rVV10": {"on_each_member's_sign": {"agree": 5, "disagree": 0}, "on_each_pair's_order": {"agree": 10, "disagree": 0}, "mean_difference": -0.87, "mean_absolute_difference_as_percent_of_the_mean_size": 23.2, "mean_absolute_difference_in_changes_between_members_as_percent_of_their_mean_size": 9.7}, "LDA against r²SCAN+rVV10": {"on_each_member's_sign": {"agree": 5, "disagree": 0}, "on_each_pair's_order": {"agree": 10, "disagree": 0}, "mean_difference": -0.576, "mean_absolute_difference_as_percent_of_the_mean_size": 15.4, "mean_absolute_difference_in_changes_between_members_as_percent_of_their_mean_size": 6.2}, "HSE06 against r²SCAN+rVV10": {"on_each_member's_sign": {"agree": 5, "disagree": 0}, "on_each_pair's_order": {"agree": 10, "disagree": 0}, "mean_difference": 1.13, "mean_absolute_difference_as_percent_of_the_mean_size": 30.1, "mean_absolute_difference_in_changes_between_members_as_percent_of_their_mean_size": 8.2}, "dielectric-dependent hybrid against r²SCAN+rVV10": {"on_each_member's_sign": {"agree": 5, "disagree": 0}, "on_each_pair's_order": {"agree": 10, "disagree": 0}, "mean_difference": 2.06, "mean_absolute_difference_as_percent_of_the_mean_size": 55.0, "mean_absolute_difference_in_changes_between_members_as_percent_of_their_mean_size": 19.5}, "G₀W₀ against r²SCAN+rVV10": {"on_each_member's_sign": {"agree": 2, "disagree": 0}, "on_each_pair's_order": {"agree": 1, "disagree": 0}, "mean_difference": 1.75, "mean_absolute_difference_as_percent_of_the_mean_size": 43.4, "mean_absolute_difference_in_changes_between_members_as_percent_of_their_mean_size": 17.3}}}, {"quantity": "1000 over the static permittivity normal to the layers", "methods_and_checks": ["DFT in VASP at 0 K, in small ordered cells, from structures that the learned potential PET-MAD proposed. Each functional has its own relaxations. Of the checks against measurements that bear on such cells, r²SCAN+rVV10 passed 2 and missed none, as the members' records say. None was of a superlattice. Measured films of about Mg₁₃Be₃O₁₆ have a permittivity of 18 (Lee and others), nearly twice MgO's, which this method misses: r²SCAN+rVV10 gives about 9.6, against MgO's 9.5."], "members": [{"member": "3 and 1", "r²SCAN+rVV10": 87.8, "PBEsol": 81.1, "LDA": 87.2}, {"member": "2 and 1", "r²SCAN+rVV10": 82.6, "PBEsol": 75.9, "LDA": 81.8}, {"member": "1 and 1", "r²SCAN+rVV10": 67.2, "PBEsol": 60.2, "LDA": 64.9}, {"member": "2 and 2", "r²SCAN+rVV10": 73.2, "PBEsol": 67.0, "LDA": 72.2}], "agreement": {"margin": 0.7, "all methods": {"on_each_member's_sign": {"agree": 4, "disagree": 0}, "on_each_pair's_order": {"agree": 6, "disagree": 0}}, "PBEsol against r²SCAN+rVV10": {"on_each_member's_sign": {"agree": 4, "disagree": 0}, "on_each_pair's_order": {"agree": 6, "disagree": 0}, "mean_difference": -6.65, "mean_absolute_difference_as_percent_of_the_mean_size": 8.6, "mean_absolute_difference_in_changes_between_members_as_percent_of_their_mean_size": 3.4}, "LDA against r²SCAN+rVV10": {"on_each_member's_sign": {"agree": 4, "disagree": 0}, "on_each_pair's_order": {"agree": 6, "disagree": 0}, "mean_difference": -1.17, "mean_absolute_difference_as_percent_of_the_mean_size": 1.5, "mean_absolute_difference_in_changes_between_members_as_percent_of_their_mean_size": 7.4}}}, {"quantity": "the permittivity between fields of ±1 MV/cm normal to the layers", "methods_and_checks": ["DFT in VASP at 0 K, in small ordered cells, from structures that the learned potential PET-MAD proposed. Each functional has its own relaxations. For such cells it has no check against measurements."], "members": [{"member": "3 and 1", "r²SCAN+rVV10": 11.3, "PBEsol": 12.3, "LDA": 11.5}, {"member": "2 and 1", "r²SCAN+rVV10": 12.1, "PBEsol": 13.2, "LDA": 12.2}, {"member": "1 and 1", "r²SCAN+rVV10": 15.0, "PBEsol": 16.6, "LDA": 15.4}, {"member": "2 and 2", "r²SCAN+rVV10": 13.7, "PBEsol": 14.9, "LDA": 13.9}], "agreement": {"margin": 0.4, "all methods": {"on_each_member's_sign": {"agree": 4, "disagree": 0}, "on_each_pair's_order": {"agree": 6, "disagree": 0}}, "PBEsol against r²SCAN+rVV10": {"on_each_member's_sign": {"agree": 4, "disagree": 0}, "on_each_pair's_order": {"agree": 6, "disagree": 0}, "mean_difference": 1.23, "mean_absolute_difference_as_percent_of_the_mean_size": 9.4, "mean_absolute_difference_in_changes_between_members_as_percent_of_their_mean_size": 15.0}, "LDA against r²SCAN+rVV10": {"on_each_member's_sign": {"agree": 4, "disagree": 0}, "on_each_pair's_order": {"agree": 6, "disagree": 0}, "mean_difference": 0.225, "mean_absolute_difference_as_percent_of_the_mean_size": 1.7, "mean_absolute_difference_in_changes_between_members_as_percent_of_their_mean_size": 7.1}}}]}